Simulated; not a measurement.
{"series": "Selective deposition: Et₂S₂ [diethyl disulfide] on each surface", "what_changes": "the surface", "about": "These values are gathered from the members' own records, and the series may have further members that aren't given here. A pair of members is compared in the methods that have both. The methods disagree on it if two put it in opposite orders, each by more than any stated margin, and it's otherwise too close to tell if one is within that margin. Signs are counted likewise. A percentage is null where the mean size is within the margin. Agreement between methods doesn't show that they're right.", "quantities": [{"quantity": "the whole molecule's adsorption energy, in eV", "methods_and_checks": ["Plane-wave PAW DFT on slabs in the DFT code. Learned potentials proposed the structures, r²SCAN+rVV10 converged them, and any other method is a single point on those. Energies have no zero-point terms. The fastest of the searched reactions is taken for each member, by transition-state theory at 250 °C and 10 Pa, so its sort can change along the series. No rate can exceed the gas's collisions with a site. A star marks what is bound to the surface, and an amorphous face is one small patch, whose sites may not be typical. A product can fall back until its by-product leaves, or until a further step uses it up, which is assumed to take a second. An H atom that splits off an arriving molecule on a metal is assumed not to return. This method's transition states missed our check against measurements: r²SCAN+rVV10 put 18 of 19, mostly of small molecules on silicon and metals, lower against the gas than experiments do, and was off by 0.38 eV on average (76% of their mean size, or 3.7 decades in a rate at 250 °C), and rev-vdW-DF2 by 0.30 eV (59%). A second check judged r²SCAN+rVV10's mean errors by pass marks that we fixed beforehand. Its measurements are mostly of small molecules, and its desorptions mostly of weakly bound ones, near 200 K. The 55 free-energy barriers to desorption from metals were 22% off, mostly too high, which passes, but is no better than guessing one value for all (rev-vdW-DF2 was 30% off, mostly too low, and misses). Without Au and Ag r²SCAN+rVV10's error is 32%, which would miss. The 31 on bare oxides and graphite were 18% off, which passes (rev-vdW-DF2 was 29% off, and misses). The 20 prefactors of desorption were 1.5 decades off, mostly too high, which only just passes, but is no better than guessing one value for all. The 16 free-energy barriers to a first reaction on metals were 26% off, mostly too low, which misses (rev-vdW-DF2 was 26% off, mostly too low, and misses). The 14 free-energy barriers to a layer's decomposition on metals were 51% off, mostly too high, which misses, and is no better than guessing one value for all (rev-vdW-DF2 was 50% off, and misses). The worst was four times too high, in a perfect layer that left its fragments no free site, and 3 more layers gave no value. The 10 chances that a precursor reacts at a collision were 4.2 decades off, too high in 8, which misses, and is no better than guessing one value for all (rev-vdW-DF2 was 4.0 decades off, too high in 8, and misses). About half of those references are our estimates from the dose that saturates a face, whereas the calculation is for its best site. The 12 chances that H₂ or CH₄ reacts at a collision with a metal were 1.6 decades off, too high in 12, which passes (rev-vdW-DF2 was 1.0 decades off, too high in 10, and passes). The 43 full layers' densities were 27% off, which misses. On metals the outcome was right for 42 of 43 molecules that react on heating, and 18 of 27 that leave whole, which misses. Another 5 of its slowest cases hadn't ended. No rate was checked for a precursor of Mo, Ru or Hf, on a native oxide, or for any precursor on a layer. These are calculated steps on ideal slabs, and no forecast of whether or where a film grows, even where the methods agree. A rule that we built on such steps called 22 of 50 published cases of selective deposition rightly (44%), where always saying “no selectivity” gets 25."], "members": [{"member": "amorphous Al₂O₃ with 7.2 OH per nm²", "r²SCAN+rVV10": -1.1, "rev-vdW-DF2": -1.02, "optB88-vdW": -1.26, "HSE06-D3(BJ)": -1.23, "ωB97M-V": -1.15}, {"member": "amorphous HfO₂ with 6.7 OH per nm²", "r²SCAN+rVV10": -1.25, "rev-vdW-DF2": -1.08, "optB88-vdW": -1.35, "HSE06-D3(BJ)": -1.46, "ωB97M-V": -1.33}, {"member": "amorphous SiO₂ with 4.1 OH per nm²", "r²SCAN+rVV10": -1.04, "rev-vdW-DF2": -1.01, "optB88-vdW": -1.28, "HSE06-D3(BJ)": -1.19, "ωB97M-V": -1.06}, {"member": "amorphous Si₃N₄ with 4.3 NH₂ and 4.3 NH per nm²", "r²SCAN+rVV10": -0.73, "rev-vdW-DF2": -0.66, "optB88-vdW": -0.87, "HSE06-D3(BJ)": -0.89, "ωB97M-V": -0.79}, {"member": "bare Cu(111)", "note": "The bound molecule comes within 2.9 Å of its periodic image, so its energy includes that contact.", "r²SCAN+rVV10": -1.44, "rev-vdW-DF2": -1.13, "optB88-vdW": -1.2}, {"member": "bare Mo(110)", "r²SCAN+rVV10": -2.41, "rev-vdW-DF2": -2.19, "optB88-vdW": -2.16}, {"member": "bare Ru(0001)", "r²SCAN+rVV10": -0.86, "rev-vdW-DF2": -0.65, "optB88-vdW": -0.76}, {"member": "bare TiN(100)", "r²SCAN+rVV10": -1.08, "rev-vdW-DF2": -0.93, "optB88-vdW": -1.09}, {"member": "bare W(110)", "note": "The search for poses also met a reacted state (Et₂S₂ → C₂H₅S* + C₂H₅S*) at about -5.8 eV in r²SCAN+rVV10, below the bound molecule and every product on the surface that is given. No path to it is given, so the molecule may be held more firmly than these values and rates suggest.", "r²SCAN+rVV10": -2.51, "rev-vdW-DF2": -2.17, "optB88-vdW": -2.12}, {"member": "methylated amorphous SiO₂ (a model of SiOCH), with 2.8 Si–CH₃ and 1.4 OH per nm²", "r²SCAN+rVV10": -0.75, "rev-vdW-DF2": -0.71, "optB88-vdW": -0.96, "HSE06-D3(BJ)": -0.88, "ωB97M-V": -0.8}], "agreement": {"margin": 0.03, "all methods": {"on_each_member's_sign": {"agree": 10, "disagree": 0}, "on_each_pair's_order": {"agree": 35, "disagree": 7, "too_close_to_tell": 3}}, "rev-vdW-DF2 against r²SCAN+rVV10": {"on_each_member's_sign": {"agree": 10, "disagree": 0}, "on_each_pair's_order": {"agree": 38, "disagree": 2, "too_close_to_tell": 5}, "mean_difference": 0.162, "mean_absolute_difference_as_percent_of_the_mean_size": 12.3, "mean_absolute_difference_in_changes_between_members_as_percent_of_their_mean_size": 18.7}, "optB88-vdW against r²SCAN+rVV10": {"on_each_member's_sign": {"agree": 10, "disagree": 0}, "on_each_pair's_order": {"agree": 35, "disagree": 7, "too_close_to_tell": 3}, "mean_difference": 0.012, "mean_absolute_difference_as_percent_of_the_mean_size": 14.0, "mean_absolute_difference_in_changes_between_members_as_percent_of_their_mean_size": 37.5}, "HSE06-D3(BJ) against r²SCAN+rVV10": {"on_each_member's_sign": {"agree": 5, "disagree": 0}, "on_each_pair's_order": {"agree": 9, "disagree": 0, "too_close_to_tell": 1}, "mean_difference": -0.156, "mean_absolute_difference_as_percent_of_the_mean_size": 16.0, "mean_absolute_difference_in_changes_between_members_as_percent_of_their_mean_size": 13.7}, "ωB97M-V against r²SCAN+rVV10": {"on_each_member's_sign": {"agree": 5, "disagree": 0}, "on_each_pair's_order": {"agree": 9, "disagree": 0, "too_close_to_tell": 1}, "mean_difference": -0.052, "mean_absolute_difference_as_percent_of_the_mean_size": 5.3, "mean_absolute_difference_in_changes_between_members_as_percent_of_their_mean_size": 9.4}}}, {"quantity": "the fastest reaction's effective free-energy barrier G at 250 °C and 10 Pa, in eV, such that its rate for a site is (kT/h) exp(−G/kT)", "methods_and_checks": ["Plane-wave PAW DFT on slabs in the DFT code. Learned potentials proposed the structures, r²SCAN+rVV10 converged them, and any other method is a single point on those. Energies have no zero-point terms. The fastest of the searched reactions is taken for each member, by transition-state theory at 250 °C and 10 Pa, so its sort can change along the series. No rate can exceed the gas's collisions with a site. A star marks what is bound to the surface, and an amorphous face is one small patch, whose sites may not be typical. A product can fall back until its by-product leaves, or until a further step uses it up, which is assumed to take a second. An H atom that splits off an arriving molecule on a metal is assumed not to return. This method's transition states missed our check against measurements: r²SCAN+rVV10 put 18 of 19, mostly of small molecules on silicon and metals, lower against the gas than experiments do, and was off by 0.38 eV on average (76% of their mean size, or 3.7 decades in a rate at 250 °C), and rev-vdW-DF2 by 0.30 eV (59%). A second check judged r²SCAN+rVV10's mean errors by pass marks that we fixed beforehand. Its measurements are mostly of small molecules, and its desorptions mostly of weakly bound ones, near 200 K. The 55 free-energy barriers to desorption from metals were 22% off, mostly too high, which passes, but is no better than guessing one value for all (rev-vdW-DF2 was 30% off, mostly too low, and misses). Without Au and Ag r²SCAN+rVV10's error is 32%, which would miss. The 31 on bare oxides and graphite were 18% off, which passes (rev-vdW-DF2 was 29% off, and misses). The 20 prefactors of desorption were 1.5 decades off, mostly too high, which only just passes, but is no better than guessing one value for all. The 16 free-energy barriers to a first reaction on metals were 26% off, mostly too low, which misses (rev-vdW-DF2 was 26% off, mostly too low, and misses). The 14 free-energy barriers to a layer's decomposition on metals were 51% off, mostly too high, which misses, and is no better than guessing one value for all (rev-vdW-DF2 was 50% off, and misses). The worst was four times too high, in a perfect layer that left its fragments no free site, and 3 more layers gave no value. The 10 chances that a precursor reacts at a collision were 4.2 decades off, too high in 8, which misses, and is no better than guessing one value for all (rev-vdW-DF2 was 4.0 decades off, too high in 8, and misses). About half of those references are our estimates from the dose that saturates a face, whereas the calculation is for its best site. The 12 chances that H₂ or CH₄ reacts at a collision with a metal were 1.6 decades off, too high in 12, which passes (rev-vdW-DF2 was 1.0 decades off, too high in 10, and passes). The 43 full layers' densities were 27% off, which misses. On metals the outcome was right for 42 of 43 molecules that react on heating, and 18 of 27 that leave whole, which misses. Another 5 of its slowest cases hadn't ended. No rate was checked for a precursor of Mo, Ru or Hf, on a native oxide, or for any precursor on a layer. These are calculated steps on ideal slabs, and no forecast of whether or where a film grows, even where the methods agree. A rule that we built on such steps called 22 of 50 published cases of selective deposition rightly (44%), where always saying “no selectivity” gets 25."], "members": [{"member": "bare Cu(111)", "note": "Et₂S₂ → C₂H₅S* + C₂H₅S*. In r²SCAN+rVV10 that rate is 10^4.3 s⁻¹. The bound molecule comes within 2.9 Å of its periodic image, so its energy includes that contact.", "r²SCAN+rVV10": 0.91, "rev-vdW-DF2": 0.91, "optB88-vdW": 0.91}, {"member": "bare Mo(110)", "note": "Et₂S₂ → C₂H₅S* + C₂H₅S*. A path with no barrier was found. In r²SCAN+rVV10 that rate is 10^4.3 s⁻¹. Even unreacted, the molecule stays bound for over a second.", "r²SCAN+rVV10": 0.91, "rev-vdW-DF2": 0.91, "optB88-vdW": 0.91}, {"member": "bare Ru(0001)", "note": "Et₂S₂ → C₂H₅S* + C₂H₅S*. A path with no barrier was found. In r²SCAN+rVV10 that rate is 10^4.3 s⁻¹.", "r²SCAN+rVV10": 0.91, "rev-vdW-DF2": 0.91, "optB88-vdW": 0.91}, {"member": "bare TiN(100)", "note": "Et₂S₂ → C₂H₅S* + C₂H₅S*. A path with no barrier was found. In r²SCAN+rVV10 that rate is 10^4.3 s⁻¹.", "r²SCAN+rVV10": 0.91, "rev-vdW-DF2": 0.91, "optB88-vdW": 0.91}, {"member": "bare W(110)", "note": "Et₂S₂ → C₂H₅S* + C₂H₅S*. A path with no barrier was found. In r²SCAN+rVV10 that rate is 10^4.3 s⁻¹. Even unreacted, the molecule stays bound for over a second. The search for poses also met a reacted state (Et₂S₂ → C₂H₅S* + C₂H₅S*) at about -5.8 eV in r²SCAN+rVV10, below the bound molecule and every product on the surface that is given. No path to it is given, so the molecule may be held more firmly than these values and rates suggest.", "r²SCAN+rVV10": 0.91, "rev-vdW-DF2": 0.91, "optB88-vdW": 0.91}], "agreement": {"margin": 0.05, "all methods": {"on_each_member's_sign": {"agree": 5, "disagree": 0}, "on_each_pair's_order": {"agree": 0, "disagree": 0, "too_close_to_tell": 10}}, "rev-vdW-DF2 against r²SCAN+rVV10": {"on_each_member's_sign": {"agree": 5, "disagree": 0}, "on_each_pair's_order": {"agree": 0, "disagree": 0, "too_close_to_tell": 10}, "mean_difference": 0.0, "mean_absolute_difference_as_percent_of_the_mean_size": 0.0, "mean_absolute_difference_in_changes_between_members_as_percent_of_their_mean_size": null}, "optB88-vdW against r²SCAN+rVV10": {"on_each_member's_sign": {"agree": 5, "disagree": 0}, "on_each_pair's_order": {"agree": 0, "disagree": 0, "too_close_to_tell": 10}, "mean_difference": 0.0, "mean_absolute_difference_as_percent_of_the_mean_size": 0.0, "mean_absolute_difference_in_changes_between_members_as_percent_of_their_mean_size": null}}}]}